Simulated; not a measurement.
{"formula": "Ni2Pt3", "space_group": "R-3m", "property": "band gap", "method": {"name": "HSE06, without phonons or spin–orbit coupling", "program": "dft", "known_error": "In our tests HSE06 closed several narrow gaps, of up to 0.3 eV, and an optical one of 0.75 eV. A zero can also be false where the real crystal has a lower symmetry."}, "notes": ["The remaining notes are on the crystal's structure and ground state.", "r²SCAN can give a metal moments that are too large, or that the real one lacks, and can choose the wrong order."], "values": {"band_gap_eV": 0.0}, "structure": {"cell": {"a": 2.723, "c": 32.347}, "sites": [["Ni", "6c", 0, 0, 0.3987], ["Pt", "3a", 0, 0, 0], ["Pt", "6c", 0, 0, 0.2044]], "relaxed_in": "r²SCAN", "starting_structure": "a calculated one from the Alexandria database"}, "ground_state": {"method": "r²SCAN", "program": "dft", "energy_above_hull_meV_per_atom": 0, "band_gap_eV": 0.0, "band_gap_with_spin_orbit_eV": 0.0, "magnetic_order": "antiferromagnetic"}, "run_times": {"this_property": ["HSE06 single point with band energies (10 atoms, 100 k-points, bands at 9 k-points, spin-polarised): 2.8 h on 16 vCPUs (AMD EPYC).", "HSE06 single point (10 atoms, 100 k-points, spin-polarised): 2.1 h on 16 vCPUs (AMD EPYC).", "Together these used 77 vCPU-hours."]}}